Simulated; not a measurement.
{"formula": "Yb2TeO6", "space_group": "P321", "property": "electric field gradients and quadrupole couplings", "method": {"name": "r²SCAN", "program": "dft", "known_error": "In our tests on 74 crystals, none a known magnet or with a U, 83 quadrupole couplings lay typically 10% from the measured ones, but small ones can be far off, and in four salts with nearly degenerate d orbitals Fe's Mössbauer splittings were mostly 1.6 to 3 times too large."}, "notes": ["The gradients are for atoms at rest. Vzz is the tensor's principal value of largest size. A coupling is the size of eQVzz/h, for the isotope's tabulated quadrupole moment Q (Stone, IAEA, INDC(NDS)-0833, 2021). A site's number counts its element's sites in the structure's order.", "Spin–orbit coupling is left out, which can move the gradients at and beside Yb and Te. In our tests it moved some heavy elements' by next to nothing, and Bi's in Bi₂Se₃ by over half.", "The gradients are those of the magnetic state, whose order, uneven filling of the orbitals or slight distortion can give a site a gradient or an asymmetry that the structure's symmetry forbids. Where it makes a site's atoms differ, the largest is given. An NQR line leaves out the hyperfine field of that order, which would split it.", "The remaining notes are on the crystal's structure and ground state.", "A real form can lie above another if it is made at high pressure or temperature. DFT can also misrank two forms, as r²SCAN puts rutile above anatase, and hcp Co above bcc.", "r²SCAN binds trivalent Yb too weakly, by about 0.6 eV for each Yb atom beyond its usual error, and divalent YbCl₂ by 0.4, in our tests against measurement. It also puts Yb's filled 4f levels too high, which narrows the gap of a compound of divalent Yb or closes it.", "The ground state's band edges weren't searched for again with spin–orbit coupling, so its gap with that may be too wide. The ground state's two gaps alone don't show whether spin–orbit coupling has inverted the bands.", "Beside the open 4f shell of trivalent Ce, Eu or Yb, the gap in r²SCAN usually opens at the 4f levels, and was 4 to 8 times too narrow in our tests on five oxides.", "With spin–orbit coupling a gap in r²SCAN is usually too narrow, unless the bands are inverted, so it needn't be nearer the real one than the gap without.", "r²SCAN can choose the wrong magnetic order, or give one to a crystal that really has none."], "caution": "Some of these results are doubtful; see the notes after them.", "values": {"sites": {"Yb1": {"Vzz_1e21_V_per_m2": null}, "Yb2": {"Vzz_1e21_V_per_m2": null}, "Te1": {"Vzz_1e21_V_per_m2": 0.68, "asymmetry": 0.0}, "Te2": {"Vzz_1e21_V_per_m2": 0.48, "asymmetry": 0.0}, "O1": {"Vzz_1e21_V_per_m2": 9.84, "asymmetry": 0.09, "Vzz_axis": "towards a neighbouring Te", "isotope": "17O", "quadrupole_coupling_size_MHz": 6.09, "highest_NQR_line_MHz": 1.82}, "O2": {"Vzz_1e21_V_per_m2": 10.7, "asymmetry": 0.31, "Vzz_axis": "towards a neighbouring Te", "isotope": "17O", "quadrupole_coupling_size_MHz": 6.6, "highest_NQR_line_MHz": 1.95}, "O3": {"Vzz_1e21_V_per_m2": 10.2, "asymmetry": 0.22, "Vzz_axis": "towards a neighbouring Te", "isotope": "17O", "quadrupole_coupling_size_MHz": 6.32, "highest_NQR_line_MHz": 1.88}}}, "structure": {"cell": {"a": 9.014, "c": 5.074}, "sites": [["Yb", "3e", 0.3765, 0, 0], ["Yb", "3f", 0.7141, 0, 0.5], ["Te", "1a", 0, 0, 0], ["Te", "2d", "1/3", "2/3", 0.499], ["O", "6g", 0.0799, 0.2013, 0.2135], ["O", "6g", 0.1316, 0.589, 0.2845], ["O", "6g", 0.2233, 0.463, 0.7149]], "relaxed_in": "r²SCAN", "starting_structure": "a calculated one from the Materials Project"}, "ground_state": {"method": "r²SCAN", "program": "dft", "energy_above_hull_meV_per_atom": 6, "magnetic_order": "ferromagnetic", "kind_of_order_is_decided_in_this_method": false}, "notes_on_the_results": {"notes": ["In 10²¹ V/m², Vzz comes out as −8.1 (asymmetry 0.08) at Yb1 and −10.1 (asymmetry 0.15) at Yb2. That isn't given as a value, since the f shell may be partly filled, and this calculation can't be relied on for which of its orbitals are filled.", "By Löwdin's projections, O1's p orbital along the axis of Vzz holds 1.51 electrons, and the two across it 1.77 each on average; O2's p orbital along the axis of Vzz holds 1.50 electrons, and the two across it 1.77 each on average; O3's p orbital along the axis of Vzz holds 1.50 electrons, and the two across it 1.76 each on average. These counts move charge from anions to cations, so they compare only between sites with like neighbours, and to about 0.03 electron. In our tests such counts followed large changes of a gradient, but not always those of about 10%.", "The remaining notes are on the crystal's structure and ground state.", "The crystal lies 6 meV per atom above another structure of this formula, one built by analogy with a form of Tm₂TeO₆, in space group P2_12_12_1.", "The magnetic order is undecided, since the lowest states are too close to rank with confidence."]}, "run_times": {"this_property": ["r²SCAN single point with electric field gradients (27 atoms, 128 k-points, spin-polarised): 4.0 min on 16 vCPUs (AMD EPYC).", "r²SCAN single point (27 atoms, 128 k-points, spin-polarised): 4.2 min on 16 vCPUs (AMD EPYC).", "Together these used 2.2 vCPU-hours."]}}